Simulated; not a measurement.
{"formula": "La8PdGe5", "space_group": "I-4", "property": "relaxed structure and formation energy", "method": {"name": "r²SCAN", "program": "dft", "known_error": "On alloys and other crystals with few anions or none in our tests, it missed measured formation enthalpies by 0.05 eV per atom and volumes by 1.5% on average. Its competing phases and elements may have used any of our builds. Put on one zero, their energies agreed within 0.13 meV per atom in nine of ten, but about one magnetic run in fifty ended in another state."}, "notes": ["A learned potential took the relaxation's first steps, and DFT finished it. No distortion of lower symmetry was looked for, except any that an order of spins or orbitals brings, so the crystal may be unstable against one.", "The hull is built from a list of measured and predicted phases of these elements, in the same method. Most of those were relaxed by a learned potential and then loosely by DFT, which in a few left the potential's cell as it was.", "In our tests the cohesive energies of 22 transition metals missed by 0.4 eV per atom on average, and a compound carries its elements' errors in proportion.", "The states at the Fermi level are averaged over about 0.1 eV.", "A label such as La1 counts that element's sites, in the structure's order.", "The formation energy is relative to double hcp La, fcc Pd (ferromagnetic in r²SCAN, unlike the real metal; the moments lower that metal by about 10 meV per Pd atom) and diamond Ge.", "Our list of phases has no other structure of this formula, so none was compared."], "values": {"formation_energy_eV_per_atom": -0.903, "energy_above_hull_meV_per_atom": 31, "cohesive_energy_eV_per_atom": 4.83, "band_gap_eV": 0.0, "states_at_fermi_level_per_eV_per_atom": 0.34, "unenhanced_sommerfeld_coefficient_mJ_per_K2_per_mol_of_atoms": 0.81, "density_g_per_cm3": 6.4, "volume_Å3_per_atom": 29.28, "magnetic_order": "none", "dimensions_of_bonding": 3, "is_polar": false, "nearest_neighbours_Å": {"La–Pd": 2.98, "La–Ge": 3.05}, "neighbours": {"La1": "1 Pd at 2.98 Å, 5 Ge at 3.05 to 3.48 Å and 3 La (1 at 3.59, 1 at 3.73 and 1 at 3.76 Å)", "La2": "5 Ge at 3.06 to 3.43 Å, 1 Pd at 3.53 Å and 3 La (1 at 3.59, 1 at 3.67 and 1 at 3.76 Å)", "Pd": "8 La (4 at 2.98 and 4 at 3.53 Å)", "Ge1": "8 La (4 at 3.06 and 4 at 3.48 Å)", "Ge2": "8 La at 3.05 to 3.43 Å"}, "lowest_mixture_of_other_formulas": [{"formula": "La4Ge3", "space_group": "I-43d", "share_of_atoms": 0.833, "formation_energy_eV_per_atom": -0.974, "structure_is_by_analogy": true}, {"formula": "LaPd", "space_group": "Cmcm", "share_of_atoms": 0.107, "formation_energy_eV_per_atom": -0.844, "structure_is_from": "the Materials Project"}, {"formula": "La7Pd3", "space_group": "P6_3mc", "share_of_atoms": 0.059, "formation_energy_eV_per_atom": -0.534, "structure_is_from": "the Materials Project"}], "energy_above_that_mixture_meV_per_atom": 31}, "structure": {"cell": {"a": 9.271, "c": 9.539}, "sites": [["La", "8g", 0.0652, 0.3095, 0.9419], ["La", "8g", 0.07, 0.185, 0.3165], ["Pd", "2a", 0, 0, 0], ["Ge", "2c", 0, 0.5, 0.25], ["Ge", "8g", 0.1224, 0.2513, 0.6262]], "relaxed_in": "r²SCAN", "before_relaxation": {"source": "a calculated one from the Alexandria database", "space_group": "I-4", "cell": {"a": 9.287, "c": 9.442}, "sites": [["La", "8g", 0.0663, 0.3133, 0.9441], ["La", "8g", 0.0713, 0.1837, 0.3135], ["Pd", "2a", 0, 0, 0], ["Ge", "2c", 0, 0.5, 0.25], ["Ge", "8g", 0.1221, 0.2505, 0.6266]]}}, "notes_on_the_results": {"notes": ["The relaxed crystal is itself among the listed phases, one from Alexandria.", "No lower state came from starting with parallel or opposed spins."]}, "run_times": {"relaxation_and_ground_state": ["The learned potential PET-MAD, first guess at the structure, which DFT may not use (14 atoms): 11 s on 4 vCPUs (Intel Xeon).", "r²SCAN single point, 2 runs (14 atoms): 26 s (108 k-points, light settings) and 50 s (3×3×3 k-mesh, spin-polarised) on 4 vCPUs (AMD EPYC).", "r²SCAN single point, 10 runs: from 15 s to 45 s (both of those: 14 atoms, 108 k-points, spin-polarised, light settings) on 16 vCPUs (AMD EPYC), summing to 4.5 min.", "r²SCAN relaxation (14 atoms, 96 k-points, 5 steps): 23 s on 16 vCPUs (AMD EPYC).", "r²SCAN single point with band energies (14 atoms, 108 k-points, bands at 89 k-points): 36 s on 16 vCPUs (AMD EPYC).", "Together these used 94 vCPU-minutes."]}}